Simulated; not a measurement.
{"formula": "PdPtGe2", "space_group": "P-3m1", "property": "orbital make-up of the electronic states", "method": {"name": "r²SCAN, with Löwdin's projections of the states", "program": "our DFT code", "known_error": "In our tests on 61 crystals, our DFT code and VASP agreed within 0.05 eV on a centre and 1 point on a share nine times in ten, but another choice of orbitals often changes a share by 10 to 60% of itself, and typically moves a centre by 0.1 eV, or by 0.3 for an early metal's d and 0.7 for a metal's p."}, "notes": ["Our DFT code projects the states on free atoms' orbitals, made orthogonal by Löwdin's method, and our own script averages over energy, so counts and shares are approximate.", "A shell's centre is the mean energy of the middle 80% of its filled states, over all its element's atoms, and its marks are the means around their 10% and 90% points. Its count includes its share of the bonds, so a formally empty shell has one too.", "Energies are from the Fermi level, and states are counted down to −12 eV, or −17 for Ge 4s and Ge 4p. A shell may have gaps between its marks, so its centre is a mean and needn't be a level. Weight in a distant band can pull a mark far out, and the centre too.", "Densities of states are of both spins, and are converged to about 5%, except beside narrow peaks and in dips. Those at the Fermi level are averaged over about 0.1 eV, so beside a steep edge they take in its tail.", "The rest of the states lies in shells that aren't named, such as most elements' outer s, or in no orbital, as between the atoms. Most metals' empty p shells aren't projected on, so their neighbours' counts and shares take in part of that weight.", "These states are calculated without spin–orbit coupling, which would split Pt 5d."], "caution": "The crystal's structure or ground state is in some doubt; see the notes after the results.", "structure": {"cell": {"a": 3.813, "c": 5.413}, "sites": [["Pd", "1a", 0, 0, 0], ["Pt", "1b", 0, 0, 0.5], ["Ge", "2d", "1/3", "2/3", 0.2565]], "relaxed_in": "r²SCAN", "starting_structure": "a calculated one from the Alexandria database"}, "values": {"filled_shells": {"Pd 4d": {"electrons_per_atom": 9.2, "centre_eV": -3.87, "lower_mark_eV": -6.0, "upper_mark_eV": -2.2}, "Pt 5d": {"electrons_per_atom": 8.9, "centre_eV": -4.2, "lower_mark_eV": -6.5, "upper_mark_eV": -2.3}, "Ge 4s": {"electrons_per_atom": 1.5, "centre_eV": -8.95, "lower_mark_eV": -11.0, "upper_mark_eV": -2.6}, "Ge 4p": {"electrons_per_atom": 2.6, "centre_eV": -3.91, "lower_mark_eV": -7.0, "upper_mark_eV": -0.6}}, "states_at_the_fermi_level_per_eV_per_atom": 0.45, "mean_states_per_eV_per_atom_in_ranges_from_the_fermi_level": {"−1.5 to 0 eV": 0.36, "−0.3 to 0 eV": 0.41, "0 to 0.3 eV": 0.48, "0 to 1.5 eV": 0.37}, "shares_at_the_fermi_level_percent": {"Ge 4p": 49, "Pd 4d": 18, "Pt 5d": 17, "Ge 4s": 10, "the rest": 6}, "states_at_the_fermi_level_per_eV_per_atom_of_its_element": {"Pd 4d": 0.32, "Pt 5d": 0.31, "Ge 4s": 0.09, "Ge 4p": 0.44}}, "ground_state": {"method": "r²SCAN", "program": "our DFT code", "energy_above_hull_meV_per_atom": 69, "magnetic_order": "none"}, "notes_on_the_results": {"notes": ["Within 1.5 eV of the Fermi level the density of states, per eV and atom and averaged over about 0.1 eV, is highest (0.49) at +0.15 eV. Within 1.5 eV of the Fermi level it is lowest (0.29) at +0.80 eV.", "The remaining notes are on the crystal's structure and ground state.", "The crystal's relaxation began in space group P-1 with 4 atoms in the primitive cell, and ended within 0.03 Å of the higher symmetry of space group P-3m1.", "The crystal lies 69 meV per atom above another structure of this formula, one from OQMD in space group P2_1/m."]}, "run_times": {"this_property": ["Our DFT code, r²SCAN single point with density of states (4 atoms, 847 k-points, 4,800-point k-mesh for the density of states): 24 s on 16 vCPUs (Intel Xeon)."]}}